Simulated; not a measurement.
{"material": "amorphous Al₃₄B₃₃Si₃₃ oxide", "family": "silicate glasses and oxynitrides", "design": {"base": "Si", "second": "Al", "second_percent": 34, "third": "B", "third_percent": 33, "fourth": null, "fourth_percent": 0, "nitrogen": 0}, "nominal_atomic_percent": {"Al": 12.76, "B": 12.38, "O": 62.48, "Si": 12.38}, "method": "One cell of this glass, which learned potentials quenched from the melt and DFT then relaxed. One cell's values scatter about the glass's. Springs kept the hot anions from pairing. So fast a quench leaves more disorder than a real glass has, and the composition may really crystallise or unmix. VASP then calculated the cells in r²SCAN+rVV10 at one k-point, without spin. A cell counts as relaxed if no force is over 0.15 eV/Å. A learned potential proposes how the ions follow a strain or a field, and directions in which it slides are pinned. That can leave one cell's modulus a fifth too high. The moduli are Voigt's averages, an upper bound. Neighbours are counted within 1.32 times the cation's usual distance to its three nearest anions, and their means are over the cations. The mean bond length averages each kind of bond's median. The formation energy is from the elements' crystals and molecules, whose runs had their own cutoff and k-meshes, with no correction. The electrons' responses are plain r²SCAN's. The spectrum is of independent electrons on a finer mesh, with the empty bands raised by HSE06's shift. Tauc's line is fitted where α is 30,000 to 200,000 per cm, and no gap is given where it ends well below the cells' lowest transitions. The index is at 633 nm, from ε∞ in a finite field, with that spectrum's dispersion.", "check_against_measurements": {"summary": "Against measurements on dense films and bulk glasses of oxides and oxynitrides, this method's mean error, and its root-mean-square error in a change, were: density 1% low and 5% (45 cases); Young's modulus 18% low and 21% (29 cases); index 1% high and 3% (34 cases); dielectric constant κ 3% low and 37% (76 cases); Tauc gap 13% low and 23% (31 cases, and 1 with no value). Over amorphous materials of all sorts, they were 1% high and 2% for 50 bond lengths, and 1% high and 13% for 53 coordination numbers. No formation energy or thermal conductivity was compared.", "properties": {"density": {"bar": "met", "least_change_taken_as_resolved": "12%"}, "Young's modulus": {"bar": "missed, with an error in a change of 21% (23% among films), against a bar of 11% and 64% for predicting no change", "least_change_taken_as_resolved": "26%"}, "refractive index": {"bar": "missed, with an error in a change of 4.1% among films, against a bar of 3.5% and 19% for predicting no change", "least_change_taken_as_resolved": "7%"}, "dielectric constant κ": {"bar": "missed, with an error in a change of 37% (45% among films), against a bar of 15% and 90% for predicting no change", "least_change_taken_as_resolved": "57%"}, "Tauc gap": {"bar": "missed, with an error in a change of 23%, against a bar of 9% and 39% for predicting no change", "least_change_taken_as_resolved": "26%"}, "mean bond length": {"bar": "missed, with an error in a change of 2.7% among films, against a bar of 2% and 22% for predicting no change", "least_change_taken_as_resolved": "4%"}, "mean coordination number": {"bar": "missed, with an error in a change of 13% (15% among films), against a bar of 10% and 69% for predicting no change", "least_change_taken_as_resolved": "17%"}}}, "atoms_in_the_cell": {"Al": 13, "B": 13, "O": 63, "Si": 12}, "density_g_per_cm3": 2.157, "youngs_modulus_gpa": 43.889, "mean_coordination": 3.737, "mean_bond_length_angstrom": 1.608, "formation_energy_ev_per_atom": -2.841, "static_dielectric_constant": 4.607, "refractive_index": 1.484, "tauc_gap_ev": 6.756, "bulk_modulus_gpa": 34.866, "shear_modulus_gpa": 17.008, "electronic_dielectric_constant": 2.177, "hse06_gap_between_levels_at_gamma_ev": 5.764, "failures": [], "structure_from_the_learned_potential": {"cubic_cell_side_angstrom": 11.233, "positions_angstrom": {"Al": [[8.886, 4.071, 3.482], [9.147, 9.197, 5.545], [8.672, 1.82, 10.33], [2.087, 11.163, 2.67], [5.056, 2.969, 3.015], [1.587, 8.19, 1.953], [0.388, 2.338, 3.74], [2.111, 9.99, 7.115], [7.401, 1.112, 2.162], [5.337, 6.266, 7.403], [3.233, 6.112, 0.466], [0.57, 1.712, 0.489], [6.641, 9.556, 3.534]], "B": [[8.856, 9.792, 1.886], [4.84, 0.387, 3.347], [3.34, 1.201, 7.918], [9.745, 5.009, 0.706], [9.352, 8.799, 8.061], [10.038, 5.184, 9.673], [2.757, 8.967, 4.38], [0.933, 5.412, 8.498], [0.452, 4.469, 4.789], [9.035, 2.555, 1.35], [11.21, 0.184, 5.871], [0.867, 10.343, 0.283], [10.653, 10.906, 3.584]], "O": [[0.604, 10.856, 6.863], [8.383, 4.968, 7.309], [7.799, 2.026, 0.657], [1.24, 6.665, 8.177], [3.511, 0.658, 3.2], [4.916, 5.952, 3.023], [6.877, 2.939, 6.827], [1.559, 2.399, 10.518], [0.268, 7.413, 2.672], [2.761, 6.951, 10.277], [9.32, 9.786, 7.169], [8.996, 9.893, 0.495], [0.601, 4.018, 6.14], [10.847, 5.017, 8.585], [3.354, 0.081, 7.39], [7.174, 6.251, 1.702], [1.499, 0.174, 0.993], [10.093, 10.346, 2.547], [10.048, 2.015, 0.418], [9.196, 4.047, 1.582], [1.925, 4.506, 8.845], [5.704, 1.304, 2.634], [9.619, 6.325, 0.925], [8.832, 2.122, 2.734], [3.559, 7.879, 4.27], [3.856, 6.909, 7.836], [9.272, 6.091, 3.405], [5.205, 3.02, 4.727], [2.328, 8.967, 8.457], [7.605, 4.122, 4.595], [5.602, 8.459, 2.636], [0.547, 0.54, 3.397], [9.678, 8.967, 9.385], [2.152, 9.458, 3.142], [5.367, 10.656, 4.057], [8.275, 3.004, 9.161], [4.874, 5.551, 0.466], [0.169, 1.572, 5.562], [2.437, 9.558, 5.495], [0.377, 5.82, 4.683], [7.672, 10.616, 2.382], [1.115, 9.085, 0.558], [8.884, 5.883, 9.648], [3.255, 2.326, 8.506], [8.88, 0.274, 9.663], [1.584, 3.791, 3.952], [7.613, 9.163, 4.864], [10.323, 10.768, 4.938], [6.24, 3.873, 2.118], [11.199, 10.864, 10.623], [3.536, 3.209, 2.275], [10.297, 8.072, 4.941], [2.017, 5.101, 1.334], [9.531, 2.664, 6.902], [3.206, 7.464, 1.727], [10.502, 3.67, 4.134], [10.406, 4.56, 10.841], [0.924, 2.655, 1.981], [9.048, 7.528, 7.588], [8.585, 8.436, 2.325], [0.648, 2.272, 8.086], [5.621, 5.171, 6.157], [6.674, 6.69, 8.368]], "Si": [[2.615, 7.401, 8.739], [4.398, 7.476, 2.929], [11.107, 2.74, 6.751], [6.316, 3.844, 5.545], [10.7, 6.911, 3.961], [8.232, 3.374, 7.593], [8.588, 6.873, 2.06], [2.103, 3.845, 2.314], [8.214, 6.297, 8.217], [1.756, 2.933, 9.059], [5.812, 5.368, 1.754], [9.647, 10.275, 10.326]]}}, "structure_relaxed_by_dft": {"cubic_cell_side_angstrom": 11.224, "positions_angstrom": {"Al": [[8.894, 4.09, 3.489], [9.15, 9.213, 5.534], [8.662, 1.82, 10.327], [2.078, 11.154, 2.676], [5.048, 2.965, 3.011], [1.582, 8.18, 1.934], [0.383, 2.339, 3.741], [2.112, 9.987, 7.104], [7.392, 1.113, 2.174], [5.327, 6.258, 7.411], [3.221, 6.104, 0.459], [0.571, 1.705, 0.487], [6.631, 9.549, 3.537]], "B": [[8.838, 9.786, 1.881], [4.828, 0.385, 3.371], [3.36, 1.196, 7.901], [9.75, 4.996, 0.71], [9.343, 8.792, 8.055], [10.04, 5.168, 9.662], [2.742, 8.956, 4.369], [0.938, 5.4, 8.48], [0.461, 4.474, 4.795], [9.032, 2.546, 1.36], [11.199, 0.184, 5.867], [0.866, 10.332, 0.276], [10.632, 10.902, 3.579]], "O": [[0.602, 10.843, 6.855], [8.387, 4.959, 7.299], [7.787, 2.017, 0.662], [1.239, 6.657, 8.16], [3.496, 0.657, 3.227], [4.919, 5.947, 3.013], [6.869, 2.936, 6.813], [1.574, 2.392, 10.518], [0.268, 7.408, 2.666], [2.741, 6.946, 10.27], [9.316, 9.784, 7.161], [8.978, 9.892, 0.492], [0.599, 4.02, 6.145], [10.843, 4.995, 8.57], [3.347, 0.084, 7.362], [7.178, 6.238, 1.689], [1.496, 0.172, 0.999], [10.076, 10.342, 2.541], [10.042, 2.011, 0.417], [9.191, 4.039, 1.59], [1.934, 4.496, 8.831], [5.699, 1.304, 2.657], [9.623, 6.314, 0.925], [8.833, 2.102, 2.741], [3.548, 7.869, 4.254], [3.854, 6.916, 7.837], [9.27, 6.086, 3.406], [5.193, 3.029, 4.723], [2.322, 8.972, 8.457], [7.596, 4.132, 4.579], [5.598, 8.46, 2.627], [0.538, 0.545, 3.393], [9.672, 8.959, 9.38], [2.138, 9.447, 3.126], [5.36, 10.638, 4.073], [8.271, 3.009, 9.159], [4.864, 5.546, 0.453], [0.176, 1.575, 5.556], [2.424, 9.549, 5.485], [0.385, 5.825, 4.682], [7.654, 10.607, 2.383], [1.112, 9.07, 0.539], [8.882, 5.865, 9.64], [3.263, 2.315, 8.5], [8.855, 0.278, 9.652], [1.59, 3.787, 3.952], [7.617, 9.156, 4.855], [10.299, 10.768, 4.934], [6.227, 3.866, 2.109], [11.182, 10.871, 10.618], [3.53, 3.198, 2.267], [10.295, 8.081, 4.94], [2.01, 5.1, 1.335], [9.522, 2.645, 6.901], [3.203, 7.454, 1.717], [10.495, 3.675, 4.135], [10.415, 4.548, 10.836], [0.92, 2.652, 1.979], [9.025, 7.522, 7.581], [8.582, 8.426, 2.318], [0.66, 2.263, 8.082], [5.631, 5.188, 6.153], [6.662, 6.663, 8.379]], "Si": [[2.602, 7.405, 8.732], [4.394, 7.472, 2.916], [11.1, 2.736, 6.751], [6.312, 3.853, 5.534], [10.696, 6.916, 3.964], [8.224, 3.366, 7.587], [8.588, 6.867, 2.056], [2.099, 3.839, 2.315], [8.207, 6.285, 8.211], [1.772, 2.921, 9.055], [5.811, 5.363, 1.738], [9.63, 10.272, 10.314]]}}, "run_times": ["melt and quench on the learned potential PET-MAD-S 1.6 (with VASP's single points, to correct its pressure), 6 runs (96 to 104 atoms): 5,415 to 9,594 s each on 4 vCPUs (AMD EPYC, Intel Xeon).", "r²SCAN+rVV10 relaxation in VASP, 6 runs (96 to 104 atoms): 299 to 789 s each on 16 vCPUs (AMD EPYC, Intel Xeon).", "r²SCAN response to a field in VASP, 4 runs (99 to 104 atoms): 935 to 1,406 s each on 16 vCPUs (AMD EPYC, Intel Xeon).", "r²SCAN response to a field in VASP (again, by damped steps, as the Born charges had missed their sum rule), 4 runs (99 to 104 atoms): 1,460 to 1,967 s each on 16 vCPUs (AMD EPYC, Intel Xeon).", "r²SCAN+rVV10 force constants in VASP, 4 runs (99 to 104 atoms): 338 to 719 s each on 16 vCPUs (AMD EPYC, Intel Xeon).", "r²SCAN+rVV10 elastic constants in VASP, 6 runs (96 to 104 atoms): 774 to 1,507 s each on 16 vCPUs (AMD EPYC, Intel Xeon).", "HSE06 levels in VASP, 4 runs (99 to 104 atoms): 114 to 183 s each on 16 vCPUs (AMD EPYC).", "r²SCAN optical spectrum in VASP, 4 runs (99 to 104 atoms): 418 to 1,124 s each on 16 vCPUs (AMD EPYC)."]}